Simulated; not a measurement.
{"formula": "Ta2Ir2InSb", "space_group": "I-42d", "property": "phonon spectrum", "method": {"name": "harmonic phonons by finite displacements in r²SCAN", "program": "The DFT code for the forces and phonopy 4.13 for the interpolation, with our own scripts for the force constants and sums", "known_error": "In our tests of r²SCAN on insulators without moments, the highest optical frequency at Γ, without any longitudinal shift, was typically 1.3% from the measured one (91 crystals) and the entropy at 298 K 1.2% (62), with nine in ten within about 6 and 4%, but one soft polar mode was 30% too low."}, "notes": ["The force constants are from frozen waves at 4 distinct wavevectors, on a superlattice that is at least 12 Å across.", "The LO–TO splitting is from Born charges and ε∞ found by perturbation theory with r²SCAN.", "The optical frequencies at Γ are without the shift of the longitudinal modes.", "The sums over the modes are given whether or not the crystal survives to each temperature, and leave out anharmonicity and thermal expansion.", "An instability between the calculated wavevectors could be missed, as could a weak one to a uniform strain.", "The Debye temperature is that of a Debye spectrum with the same mean frequency, and can lie far from the usual one, which rests on the sound waves.", "The dispersion's lines are in the reciprocal axes of the conventional cell, and run from Γ up to the wave that doubles the primitive cell. A point with * is interpolated, which is least sure for the lowest branches, and can make a real mode imaginary. At ζ = 0 the longitudinal modes have their shift for that direction.", "Wavevectors q are in the reciprocal axes of the conventional cell.", "The values leave out spin–orbit coupling.", "The remaining notes are on the crystal's structure and ground state.", "In an intermetallic compound, boride, carbide or silicide of a transition metal, the gap in r²SCAN can be too wide as well as too narrow."], "values": {"has_imaginary_modes": false, "highest_frequency_cm-1": 228, "optical_frequencies_at_gamma_cm-1": [97, 97, 99, 99, 114, 117, 117, 126, 130, 131, 131, 140, 140, 149, 150, 151, 152, 158, 158, 159, 182, 191, 191, 194, 200, 200, 200, 205, 209, 212, 212, 214, 214], "highest_longitudinal_frequency_at_gamma_cm-1": 228, "frequencies_at_zone_boundary_cm-1": {"q = (0, 0, 1)": [63, 63, 63, 63, 98, 98, 99, 99, 113, 113, 114, 114, 138, 138, 139, 139, 149, 149, 156, 156, 157, 157, 183, 183, 193, 193, 195, 195, 203, 203, 208, 208, 211, 211, 225, 225], "q = (1/2, 0, 1/2)": [68, 68, 72, 73, 95, 99, 106, 109, 120, 122, 124, 126, 140, 141, 141, 142, 145, 149, 153, 157, 159, 161, 165, 167, 191, 194, 194, 198, 199, 201, 204, 207, 210, 215, 217, 223], "q = (1/2, 1/2, 0)": [84, 84, 88, 88, 89, 89, 90, 90, 137, 137, 139, 139, 140, 140, 144, 144, 145, 145, 157, 157, 167, 167, 172, 172, 190, 190, 194, 194, 196, 196, 202, 202, 204, 204, 213, 213]}, "dispersion_cm-1": {"(ζ, 0, 0)": {"ζ = 0": [0, 0, 0, 97, 97, 99, 99, 114, 117, 117, 126, 130, 131, 131, 140, 140, 149, 150, 151, 152, 158, 159, 167, 182, 191, 194, 199, 200, 201, 205, 208, 209, 212, 214, 214, 228], "ζ = 1/2*": [63, 64, 83, 85, 88, 89, 99, 113, 116, 127, 132, 136, 136, 139, 140, 141, 142, 149, 150, 152, 158, 159, 172, 172, 191, 192, 195, 196, 197, 202, 204, 206, 210, 214, 217, 226], "ζ = 1": [63, 63, 63, 63, 98, 98, 99, 99, 113, 113, 114, 114, 138, 138, 139, 139, 149, 149, 156, 156, 157, 157, 183, 183, 193, 193, 195, 195, 203, 203, 208, 208, 211, 211, 225, 225]}, "(ζ, ζ, 0)": {"ζ = 0": [0, 0, 0, 97, 97, 99, 99, 114, 117, 117, 126, 130, 131, 131, 140, 140, 149, 150, 151, 152, 158, 159, 167, 182, 191, 194, 199, 200, 201, 205, 208, 209, 212, 214, 214, 228], "ζ = 1/4*": [43, 47, 85, 95, 95, 102, 103, 103, 108, 120, 129, 129, 134, 140, 140, 148, 148, 150, 154, 158, 164, 165, 165, 169, 192, 193, 196, 198, 199, 201, 205, 207, 209, 211, 214, 222], "ζ = 1/2": [84, 84, 88, 88, 89, 89, 90, 90, 137, 137, 139, 139, 140, 140, 144, 144, 145, 145, 157, 157, 167, 167, 172, 172, 190, 190, 194, 194, 196, 196, 202, 202, 204, 204, 213, 213]}, "(0, 0, ζ)": {"ζ = 0": [0, 0, 0, 97, 97, 99, 99, 114, 117, 117, 126, 130, 131, 131, 140, 140, 149, 150, 151, 152, 158, 158, 168, 182, 191, 191, 200, 201, 201, 201, 209, 212, 212, 214, 214, 227], "ζ = 1/2*": [33, 33, 61, 87, 87, 98, 98, 110, 110, 115, 115, 123, 136, 136, 145, 145, 147, 147, 159, 159, 160, 161, 169, 171, 191, 191, 198, 198, 203, 203, 210, 210, 213, 213, 218, 227], "ζ = 1": [63, 63, 63, 63, 98, 98, 99, 99, 113, 113, 114, 114, 138, 138, 139, 139, 149, 149, 156, 156, 157, 157, 183, 183, 193, 193, 195, 195, 203, 203, 208, 208, 211, 211, 225, 225]}}, "density_of_states": {"bin_width_cm-1": 20, "percent_of_modes": [0, 1, 2, 4, 12, 6, 12, 20, 9, 14, 18, 2]}, "mean_frequency_cm-1": 151, "mean_frequency_by_element_cm-1": {"Ta": 143, "Ir": 146, "In": 158, "Sb": 171}, "debye_temperature_of_the_mean_frequency_K": 290, "widest_gap_cm-1": 7, "branch_groups": [{"branches": 24, "range_cm-1": [0, 183], "kinetic_energy_percent": {"Ta": 43, "Ir": 34, "In": 13, "Sb": 10}}, {"branches": 12, "range_cm-1": [190, 228], "kinetic_energy_percent": {"Ir": 32, "Sb": 29, "In": 24, "Ta": 14}}], "zero_point_energy_meV_per_atom": 28.2, "vibrational_free_energy_meV_per_atom": {"50 K": 28, "100 K": 24, "200 K": 4, "298 K": -27, "600 K": -165, "1000 K": -409}, "vibrational_entropy_J_per_K_mol_atoms": {"50 K": 3.2, "100 K": 11.6, "200 K": 25.6, "298 K": 34.8, "600 K": 51.8, "1000 K": 64.5}, "isochoric_heat_capacity_J_per_K_mol_atoms": {"50 K": 7.4, "100 K": 16.9, "200 K": 22.5, "298 K": 23.8, "600 K": 24.6, "1000 K": 24.8}, "isochoric_specific_heat_at_298_K_J_per_g_K": 0.145, "mean_on_site_force_constant_N_per_m": {"Ta": 234, "Ir": 271, "In": 184, "Sb": 226}, "rms_displacement_along_one_axis_at_298_K_Å": {"Ta": 0.056, "Ir": 0.057, "In": 0.064, "Sb": 0.06}, "rms_displacement_along_one_axis_at_0_K_Å": {"Ta": 0.027, "Ir": 0.027, "In": 0.032, "Sb": 0.031}, "rms_displacement_by_axis_at_298_K_Å": {"Ta": {"c": 0.056, "perpendicular to c": 0.056}, "Ir": {"c": 0.057, "perpendicular to c": 0.057}, "In": {"c": 0.064, "perpendicular to c": 0.065}, "Sb": {"c": 0.061, "perpendicular to c": 0.06}}}, "structure": {"cell": {"a": 6.189, "c": 12.402}, "sites": [["Ta", "8c", 0, 0, 0.2462], ["Ir", "8d", 0.2588, 0.25, 0.125], ["In", "4a", 0, 0, 0], ["Sb", "4b", 0, 0, 0.5]], "relaxed_in": "r²SCAN", "starting_structure": "a calculated one from the Open Quantum Materials Database"}, "ground_state": {"method": "r²SCAN", "program": "dft", "energy_above_hull_meV_per_atom": 0, "magnetic_order": "none"}, "notes_on_the_results": {"notes": ["The zone's boundary is listed only where a wave doubles the cell. The softest mode there has 42% of its kinetic energy on Ir, 31% on Ta, 14% on In and 14% on Sb, and moves the atoms mostly perpendicular to c."]}, "run_times": {"this_property": ["r²SCAN single point (12 atoms, 256 k-points): 30 s on 4 vCPUs (AMD EPYC).", "r²SCAN single point, 45 runs: from 21 s (12 atoms, 256 k-points) to 96 s (24 atoms, 128 k-points) on 16 vCPUs (AMD EPYC), summing to 41 min.", "r²SCAN DFPT permittivity and Born charges with their ground state (12 atoms, 5×5×5 k-mesh, further k-points of its own for the field's response): 64 s on 16 vCPUs (AMD EPYC).", "phonopy, phonon spectrum and thermal properties from given force constants (12 atoms): 4 s on 4 vCPUs (AMD EPYC).", "phonopy, phonon density of states from given force constants (12 atoms): 3 s on 4 vCPUs (AMD EPYC).", "phonopy, phonon dispersion from given force constants (12 atoms): 2 s on 4 vCPUs (AMD EPYC).", "Together these used 11 vCPU-hours."]}}